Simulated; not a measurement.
{"material": "Zr₅Si₃ on AlGaN₂(0001)", "family": "contacts to nitride semiconductors", "design": {"semiconductor": "AlGaN2", "face": "(0001)", "contact": "Zr5Si3"}, "name": "Zr₅Si₃ on AlGaN₂(0001)", "semiconductor": "AlGaN2", "semiconductor_face": "(0001)", "contact": "Zr5Si3", "contact_structure": "Mn₅Si₃ type", "contact_space_group": "P6_3/mcm", "spin": "none, so any magnetic order is left out", "terminating_element": null, "segregated_element": null, "method": "Periodic cells of alternating semiconductor and contact, each with two interfaces and its own orientation of the contact, which takes the strain. The learned potential PET-MAD chose each cell's endings and arrangement. Our DFT code then relaxed all but the semiconductor's middle in r²SCAN (PAW, 480 eV). A barrier joins r²SCAN's Fermi level to the bulk's HSE06 band edges through the electrostatic potential in that middle, with spin–orbit coupling in the valence edge. It is the named face's, and the interface energy is the mean of that face's and the opposite one's. The interface energy is against the bulk semiconductor and the strained contact, whose strain energy is the learned potential's, at the chemical potentials given, which are in the middle of any range that is left free, and against the pure element for any added atoms. That with no reservoir has each cell at the potentials that favour it least, of those that the two crystals allow with the difference between the two mixed elements held as given. A relaxation has settled once its forces are under 0.12 eV/Å and the next step promises under 0.03 eV, or once they are under 0.35 eV/Å and two steps have gained under 0.03 eV.", "check_against_measurements": {"summary": "This method failed its comparison with measurements on such contacts. Against published electron barriers of 13 contacts on GaN and AlN, it was 1.16 eV off (root mean square), though studies of n-type and p-type layers differ by more than that among themselves. Within one study, the difference between two contacts was 1.00 eV off, which is worse than the 0.42 eV of predicting none. AlGaN₂, BN, most compounds and interface energies are unchecked. That comparison came before the search was made to favour stoichiometric faces, and a rerun of most of its cases was still worse than predicting none. The calculated gaps of GaN and AlN are 3.15 and 5.61 eV, against a measured 3.43 (Liu et al., MRS Proceedings) and 6.02 (Physical Review B 82, 075208, 2010). So these values are this method's, and aren't known to be a real contact's.", "properties": {}}, "notes": ["with one cell, the barrier is that of the arrangement found, and another search could give a different one", "across this face the ordered alloy is a stack of pure planes, and each face is tried with only three of its four endings, so which parent compound's layer the contact meets, and a surplus of up to a plane, needn't be a preference", "on this polar face the barrier is rough, as the potential's slope in the semiconductor's middle is followed in a straight line to the face", "every interface is clean and at 0 K; the search lets the outer 3 to 4 Å of each crystal mix, which for a reactive metal can take up most or all of the contact, as that may be only 11 Å thick", "the search is short and can miss the lowest arrangement, and the barriers have no image lowering or band bending", "the k-mesh is shifted to leave out the zone's centre, so states at a band's very edge aren't sampled; a negative barrier means that the Fermi level lies in the band, and its size is rough", "VASP supplied the band edges' small steps from the k-mesh to the true extrema, and the spin–orbit shift", "the two mixed elements' chemical potentials differ as the energies of formation of AlN and GaN do, or as nearly as the contact allows", "in choosing the cells, any more or less N than a stoichiometric face has was priced at whichever end of the semiconductor's range of chemical potentials favours it least", "AlGaN₂ is an ordered crystal, which stands for the alloy with equal parts", "the search could add or remove outer atoms, so the element that meets the contact needn't be the one that usually ends this face"], "caution": "Some of these results are doubtful; see the notes after them.", "electron_barrier_eV": 1.05, "hole_barrier_eV": 3.14, "hse06_band_gap_eV": 4.18, "interface_energy_J_per_m2": 0.08, "interface_energy_with_no_reservoir_J_per_m2": 0.89, "values_are": "means over the cells", "cells_without_a_result": 0, "barrier_standard_error_eV": 0.27, "barrier_standard_error_is": "from the 0.27 eV by which such a contact's cells usually scatter", "chemical_potentials_against_the_elements_eV": {"Al": -2.6, "Ga": -0.65, "N": -0.65, "Zr": -0.7, "Si": -1.17}, "cells": [{"contact_face": "(0001)", "contact_strains_percent": [4.1, 4.1], "area_angstrom2": 60.0, "formula": "Al28Ga28N64Si16Zr28", "electron_barrier_eV": 1.05, "hole_barrier_eV": 3.14, "interface_energy_J_per_m2": 0.08, "rough_electron_barrier_at_the_opposite_face_eV": 1.5, "k_mesh": [4, 4, 1], "largest_force_eV_per_angstrom": 0.193, "relaxation_settled": true, "thickest_mixed_layer_angstrom": 0.6, "contact_atoms": 44, "contact_atoms_over_3.6_angstrom_from_the_semiconductors": 21, "structure_from_the_learned_potential": {"lattice_angstrom": [[-1.573, 8.172, 0.0], [-6.291, -5.448, 0.0], [-0.37, 0.189, 36.28]], "species": ["Zr", "Zr", "Zr", "Si", "Si", "Si", "Zr", "Zr", "N", "Zr", "Zr", "Zr", "Si", "Si", "N", "N", "N", "N", "N", "N", "N", "Ga", "Ga", "Ga", "Ga", "Ga", "Ga", "Ga", "N", "N", "N", "N", "N", "N", "N", "Al", "Al", "Al", "Al", "Al", "Al", "Al", "N", "N", "N", "N", "N", "N", "N", "Ga", "Ga", "Ga", "Ga", "Ga", "Ga", "Ga", "N", "N", "N", "N", "N", "N", "N", "Al", "Al", "Al", "Al", "Al", "Al", "Al", "N", "N", "N", "N", "N", "N", "N", "Ga", "Ga", "Ga", "Ga", "Ga", "Ga", "Ga", "N", "N", "N", "N", "N", "N", "N", "Al", "Al", "Al", "Al", "Al", "Al", "Al", "N", "N", "N", "N", "N", "N", "N", "Ga", "Ga", "Ga", "Ga", "Ga", "Ga", "Ga", "Al", "N", "N", "N", "N", "N", "Al", "Al", "N", "Al", "Al", "Al", "Al", "N", "N", "N", "N", "N", "N", "N", "Zr", "Zr", "Zr", "Si", "Si", "N", "Zr", "Zr", "Si", "Si", "Zr", "Zr", "Si", "Zr", "Zr", "Zr", "Si", "Zr", "Si", "Si", "Zr", "Zr", "Zr", "Zr", "Si", "Si", "Si", "Zr", "Zr", "Zr", "Zr", "Zr"], "cartesian_positions_angstrom": [[-0.258, 1.02, -15.09], [-4.599, 4.576, -15.001], [-5.935, 0.987, -15.026], [-2.47, 6.496, -15.042], [-5.266, -1.857, -15.02], [-3.292, 2.038, -14.946], [-2.993, -0.179, -13.044], [-1.603, 3.15, -12.943], [-0.599, 1.207, -12.978], [-4.707, 2.532, -12.544], [-4.984, -3.054, -12.488], [-1.492, 7.402, -12.438], [-5.867, -0.306, -12.433], [-3.512, 5.429, -12.341], [-3.118, 0.007, -10.67], [-1.565, 2.774, -10.657], [-6.276, 0.048, -10.622], [-3.2, 5.442, -10.518], [-4.705, 2.718, -10.448], [-4.743, -2.757, -10.424], [-7.847, 2.669, -10.418], [-3.082, 1.799, -9.916], [-4.667, -0.888, -9.907], [-1.567, 4.537, -9.895], [-6.369, -3.652, -9.836], [-1.629, -0.894, -9.83], [-4.74, 4.516, -9.782], [-6.258, 1.81, -9.757], [-3.128, 1.811, -7.944], [-4.717, -0.895, -7.941], [-1.568, 4.55, -7.94], [-6.309, -3.632, -7.899], [-1.587, -0.914, -7.896], [-4.713, 4.535, -7.867], [-6.282, 1.804, -7.856], [-4.727, -2.716, -7.327], [-1.579, 2.729, -7.318], [-0.01, 0.0, -7.307], [-3.151, 0.006, -7.314], [-4.696, 2.713, -7.302], [-3.14, 5.448, -7.303], [-6.286, -0.014, -7.304], [-4.722, -2.72, -5.443], [-6.292, -0.008, -5.43], [-3.15, 0.003, -5.436], [-4.713, 2.72, -5.428], [-0.003, 0.002, -5.43], [-1.578, 2.729, -5.439], [-3.142, 5.449, -5.428], [-6.293, -3.628, -4.757], [-1.574, 4.539, -4.748], [-4.718, -0.909, -4.752], [-6.291, 1.814, -4.756], [-1.575, -0.906, -4.753], [-3.144, 1.816, -4.749], [-4.721, 4.542, -4.758], [-6.291, -3.632, -2.798], [-1.573, 4.54, -2.798], [-4.718, -0.908, -2.798], [-6.291, 1.816, -2.798], [-1.573, -0.908, -2.798], [-3.145, 1.816, -2.798], [-4.718, 4.54, -2.798], [-4.718, -2.724, -2.226], [-6.291, 0.0, -2.226], [-3.145, 0.0, -2.226], [-4.718, 2.724, -2.226], [0.0, 0.0, -2.226], [-1.573, 2.724, -2.226], [-3.145, 5.448, -2.226], [-4.718, -2.724, -0.334], [-6.291, 0.0, -0.334], [-3.145, 0.0, -0.334], [-4.718, 2.724, -0.334], [0.0, 0.0, -0.334], [-1.573, 2.724, -0.334], [-3.145, 5.448, -0.334], [-6.291, -3.632, 0.334], [-1.573, 4.54, 0.334], [-4.718, -0.908, 0.334], [-6.291, 1.816, 0.334], [-1.573, -0.908, 0.334], [-3.145, 1.816, 0.334], [-4.718, 4.54, 0.334], [-6.291, -3.632, 2.3], [-1.573, 4.54, 2.3], [-4.718, -0.908, 2.3], [-6.291, 1.816, 2.3], [-1.573, -0.908, 2.3], [-3.145, 1.816, 2.3], [-4.718, 4.54, 2.3], [-4.718, -2.724, 2.872], [-6.291, 0.0, 2.872], [-3.145, 0.0, 2.872], [-4.718, 2.724, 2.872], [0.0, 0.0, 2.872], [-1.573, 2.724, 2.872], [-3.145, 5.448, 2.872], [-4.72, -2.704, 4.796], [-6.296, -0.018, 4.773], [-3.155, -0.007, 4.759], [-4.72, 2.719, 4.867], [-0.01, 0.015, 4.787], [-1.568, 2.728, 4.776], [-3.132, 5.448, 4.775], [-6.293, -3.612, 5.428], [-1.57, 4.533, 5.438], [-4.717, -0.881, 5.447], [-6.338, 1.777, 5.376], [-1.592, -0.907, 5.398], [-3.098, 1.782, 5.388], [-4.711, 4.585, 5.379], [-4.725, 2.694, 7.48], [-1.568, 4.541, 7.406], [-3.139, 1.788, 7.411], [-1.597, -0.903, 7.347], [-4.694, -0.871, 7.43], [-4.7, 4.537, 7.459], [-3.096, 5.488, 7.958], [-1.629, 2.761, 8.006], [-6.311, -3.596, 7.436], [-3.112, -0.006, 8.036], [-4.718, -2.682, 7.926], [-0.03, 0.001, 7.854], [-6.293, -0.055, 8.05], [-6.307, 1.775, 7.423], [-3.1, 5.627, 9.827], [-1.824, 2.749, 9.901], [-4.667, -2.641, 9.782], [-0.132, -0.071, 9.69], [-6.303, -0.173, 9.943], [-2.877, 0.022, 10.029], [-4.636, 4.425, 10.508], [-6.329, -3.601, 10.572], [-6.465, 1.718, 10.768], [-1.403, -0.965, 10.568], [-2.882, 1.664, 10.756], [-4.471, 2.296, 10.764], [-4.669, -0.891, 11.044], [-1.649, 4.57, 11.432], [-1.768, 1.694, 12.987], [-4.167, 5.382, 13.062], [-4.492, 2.57, 13.146], [-1.931, 7.352, 13.282], [-6.062, 0.147, 13.26], [-5.435, -2.909, 13.376], [-3.502, -0.348, 14.31], [-1.923, 4.211, 14.465], [-5.68, -1.675, 15.875], [-4.988, 4.718, 15.842], [-3.6, 2.248, 15.855], [-2.803, 6.645, 15.862], [-6.236, 1.219, 15.878], [-0.86, 1.302, 15.852], [-3.498, -0.318, 17.195], [-1.93, 4.217, 17.238], [-4.199, 5.429, 18.592], [-1.818, 1.639, 18.566], [-6.034, 0.134, 18.586], [-1.986, 7.33, 18.543], [-4.626, 2.615, 18.604], [-5.448, -2.737, 18.564], [-3.485, -0.278, 20.033], [-1.927, 4.155, 20.081]]}, "structure_relaxed_in_r2scan": {"lattice_angstrom": [[-1.573, 8.172, 0.0], [-6.291, -5.448, 0.0], [-0.354, 0.282, 36.333]], "species": ["Zr", "Zr", "Zr", "Si", "Si", "Si", "Zr", "Zr", "N", "Zr", "Zr", "Zr", "Si", "Si", "N", "N", "N", "N", "N", "N", "N", "Ga", "Ga", "Ga", "Ga", "Ga", "Ga", "Ga", "N", "N", "N", "N", "N", "N", "N", "Al", "Al", "Al", "Al", "Al", "Al", "Al", "N", "N", "N", "N", "N", "N", "N", "Ga", "Ga", "Ga", "Ga", "Ga", "Ga", "Ga", "N", "N", "N", "N", "N", "N", "N", "Al", "Al", "Al", "Al", "Al", "Al", "Al", "N", "N", "N", "N", "N", "N", "N", "Ga", "Ga", "Ga", "Ga", "Ga", "Ga", "Ga", "N", "N", "N", "N", "N", "N", "N", "Al", "Al", "Al", "Al", "Al", "Al", "Al", "N", "N", "N", "N", "N", "N", "N", "Ga", "Ga", "Ga", "Ga", "Ga", "Ga", "Ga", "Al", "N", "N", "N", "N", "N", "Al", "Al", "N", "Al", "Al", "Al", "Al", "N", "N", "N", "N", "N", "N", "N", "Zr", "Zr", "Zr", "Si", "Si", "N", "Zr", "Zr", "Si", "Si", "Zr", "Zr", "Si", "Zr", "Zr", "Zr", "Si", "Zr", "Si", "Si", "Zr", "Zr", "Zr", "Zr", "Si", "Si", "Si", "Zr", "Zr", "Zr", "Zr", "Zr"], "cartesian_positions_angstrom": [[-0.348, 1.062, -15.09], [-4.621, 4.608, -14.961], [-5.933, 1.036, -15.029], [-2.472, 6.525, -15.064], [-5.317, -1.846, -15.013], [-3.272, 2.063, -14.971], [-3.013, -0.165, -13.061], [-1.604, 3.211, -13.004], [-0.618, 1.236, -12.992], [-4.693, 2.544, -12.555], [-4.975, -3.061, -12.492], [-1.47, 7.456, -12.445], [-5.877, -0.31, -12.435], [-3.414, 5.432, -12.356], [-3.114, 0.008, -10.633], [-1.561, 2.777, -10.62], [-6.256, 0.03, -10.581], [-3.209, 5.435, -10.484], [-4.709, 2.722, -10.451], [-4.74, -2.756, -10.418], [-7.848, 2.675, -10.398], [-3.079, 1.807, -9.936], [-4.657, -0.891, -9.9], [-1.566, 4.541, -9.913], [-6.369, -3.641, -9.845], [-1.626, -0.901, -9.842], [-4.74, 4.517, -9.78], [-6.255, 1.805, -9.775], [-3.132, 1.814, -7.925], [-4.713, -0.899, -7.91], [-1.568, 4.554, -7.923], [-6.307, -3.63, -7.881], [-1.586, -0.913, -7.878], [-4.719, 4.533, -7.843], [-6.281, 1.806, -7.846], [-4.728, -2.717, -7.324], [-1.58, 2.733, -7.328], [-0.008, 0.0, -7.318], [-3.148, 0.009, -7.319], [-4.698, 2.711, -7.307], [-3.14, 5.449, -7.311], [-6.286, -0.013, -7.312], [-4.72, -2.721, -5.425], [-6.291, -0.006, -5.419], [-3.147, 0.003, -5.422], [-4.713, 2.72, -5.415], [-0.0, 0.001, -5.421], [-1.577, 2.729, -5.428], [-3.141, 5.448, -5.418], [-6.293, -3.629, -4.766], [-1.573, 4.539, -4.757], [-4.717, -0.909, -4.76], [-6.291, 1.814, -4.764], [-1.573, -0.906, -4.762], [-3.142, 1.816, -4.758], [-4.719, 4.54, -4.766], [-6.291, -3.632, -2.798], [-1.573, 4.54, -2.798], [-4.718, -0.908, -2.798], [-6.291, 1.816, -2.798], [-1.573, -0.908, -2.798], [-3.145, 1.816, -2.798], [-4.718, 4.54, -2.798], [-4.718, -2.724, -2.226], [-6.291, 0.0, -2.226], [-3.145, 0.0, -2.226], [-4.718, 2.724, -2.226], [0.0, 0.0, -2.226], [-1.573, 2.724, -2.226], [-3.145, 5.448, -2.226], [-4.718, -2.724, -0.334], [-6.291, 0.0, -0.334], [-3.145, 0.0, -0.334], [-4.718, 2.724, -0.334], [0.0, 0.0, -0.334], [-1.573, 2.724, -0.334], [-3.145, 5.448, -0.334], [-6.291, -3.632, 0.334], [-1.573, 4.54, 0.334], [-4.718, -0.908, 0.334], [-6.291, 1.816, 0.334], [-1.573, -0.908, 0.334], [-3.145, 1.816, 0.334], [-4.718, 4.54, 0.334], [-6.291, -3.632, 2.3], [-1.573, 4.54, 2.3], [-4.718, -0.908, 2.3], [-6.291, 1.816, 2.3], [-1.573, -0.908, 2.3], [-3.145, 1.816, 2.3], [-4.718, 4.54, 2.3], [-4.718, -2.724, 2.872], [-6.291, 0.0, 2.872], [-3.145, 0.0, 2.872], [-4.718, 2.724, 2.872], [0.0, 0.0, 2.872], [-1.573, 2.724, 2.872], [-3.145, 5.448, 2.872], [-4.717, -2.718, 4.784], [-6.291, -0.012, 4.764], [-3.151, -0.004, 4.75], [-4.72, 2.722, 4.778], [-0.001, 0.008, 4.774], [-1.569, 2.728, 4.76], [-3.142, 5.443, 4.767], [-6.298, -3.618, 5.439], [-1.57, 4.536, 5.44], [-4.713, -0.892, 5.448], [-6.3, 1.795, 5.417], [-1.586, -0.907, 5.409], [-3.13, 1.802, 5.408], [-4.713, 4.545, 5.43], [-4.71, 2.673, 7.84], [-1.576, 4.531, 7.4], [-3.13, 1.788, 7.35], [-1.586, -0.901, 7.35], [-4.696, -0.883, 7.415], [-4.702, 4.539, 7.422], [-3.104, 5.488, 7.966], [-1.639, 2.744, 8.016], [-6.314, -3.603, 7.428], [-3.116, 0.006, 8.029], [-4.717, -2.692, 7.945], [-0.013, -0.009, 7.884], [-6.296, -0.063, 8.05], [-6.307, 1.771, 7.384], [-3.096, 5.681, 9.846], [-1.853, 2.73, 9.94], [-4.719, -2.672, 9.811], [-0.072, -0.074, 9.74], [-6.304, -0.213, 9.945], [-2.913, 0.093, 9.964], [-4.646, 4.5, 10.503], [-6.383, -3.591, 10.611], [-6.298, 1.668, 10.676], [-1.435, -0.884, 10.59], [-3.253, 1.817, 10.62], [-4.614, 2.532, 9.692], [-4.588, -0.89, 11.208], [-1.648, 4.534, 11.415], [-1.775, 1.827, 13.193], [-4.216, 5.508, 13.078], [-4.484, 2.645, 13.213], [-2.009, 7.502, 13.267], [-6.097, 0.299, 13.209], [-5.444, -2.879, 13.437], [-3.52, -0.239, 14.383], [-1.937, 4.352, 14.5], [-5.686, -1.551, 15.921], [-4.994, 4.818, 15.903], [-3.57, 2.358, 15.902], [-2.808, 6.778, 15.912], [-6.239, 1.355, 15.877], [-0.807, 1.411, 15.93], [-3.505, -0.216, 17.251], [-1.919, 4.357, 17.283], [-4.197, 5.548, 18.644], [-1.853, 1.775, 18.611], [-6.026, 0.271, 18.611], [-1.966, 7.465, 18.583], [-4.648, 2.751, 18.653], [-5.456, -2.629, 18.614], [-3.501, -0.171, 20.097], [-1.932, 4.319, 20.133]]}}], "notes_on_the_results": {"notes": ["in cell 1 the two interfaces together hold much more N than the semiconductor's formula gives, as the search could add and remove atoms; a real contact with less N to draw on could have another barrier", "the search could add or remove atoms at the chemical potentials given, as if from a reservoir, and the interface energy includes what that gained; had the two crystals been their only source, with pure elements left over or the alloy's proportions shifted, the same cells would give 0.89 J/m², or less if those elements reacted in turn"]}, "run_times": ["structure search with the learned potential PET-MAD (164 atoms): 1,117 s on 16 vCPUs (AMD EPYC).", "r²SCAN relaxation in our DFT code (164 atoms): 416 s on 16 vCPUs (AMD EPYC).", "r²SCAN single point in our DFT code (164 atoms): 516 s on 16 vCPUs (AMD EPYC)."]}